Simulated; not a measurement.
{"formula": "Cs4PbBr6", "space_group": "R-3c", "property": "the optical frequencies, with the atoms that move in each", "method": {"name": "lattice dynamics at Γ, starting from the crystal as relaxed in MS2", "program": "VASP 6.6.1", "run_in": "MS2", "as_run": ["VASP calculated the vibrations at Γ from displacements in MS2, for the relaxed crystal."], "in_general": "The harmonic frequencies at the zone centre of the primitive cell are calculated in the ground state's own method and magnetic order, for a metal or an insulator. They leave out the longitudinal shift, anharmonicity and the rest of the zone, so they can't show that a crystal is stable. Against 15 or more crystals' measurements, r²SCAN's and HSE06's highest frequency was typically 2 or 3% off, more if soft. Our DFT code gives the force constants, or VASP the forces on displaced atoms, from which our own scripts take them. The scripts impose the crystal's symmetry and the acoustic sum rule, and find the modes."}, "notes": ["VASP calculated the vibrations at Γ from displacements in MS2, for the relaxed crystal."], "structure": {"cell": {"a": 13.831, "c": 17.387}, "sites": [["Cs", "6a", 0, 0, 0.25], ["Cs", "18e", 0.3762, 0, 0.25], ["Pb", "6b", 0, 0, 0], ["Br", "36f", 0.0286, 0.1914, 0.3989]], "relaxed_in": "MS2", "starting_structure": "a measured one from the Crystallography Open Database"}, "values": {"lowest_optical_vibration_at_Γ_in_cm⁻¹": 20, "highest_vibration_at_Γ_without_the_longitudinal_shift_in_cm⁻¹": 122}, "notes_on_the_results": {"notes": ["Optical vibrations at Γ in cm⁻¹, each with the element that has the largest share of its kinetic energy: 20 (×2, 67% Cs), 33 (×2, 46% Br), 34 (82% Cs), 36 (42% Pb), 37 (55% Cs), 37 (×2, 71% Cs), 39 (×2, 77% Cs), 39 (79% Cs), 41 (×2, 97% Cs), 42 (55% Br), 43 (55% Cs), 45 (×2, 62% Cs), 46 (×2, 76% Cs), 48 (50% Br), 49 (61% Br), 49 (51% Cs), 52 (×2, 49% Cs), 53 (83% Br), 54 (×2, 81% Cs), 57 (×2, 83% Br), 58 (60% Cs), 59 (73% Br), 60 (×2, 84% Br), 63 (×2, 68% Br), 65 (×2, 69% Br), 67 (84% Cs), 70 (×2, 86% Br), 73 (×2, 96% Br), 77 (×2, 72% Br), 79 (×2, 77% Br), 83 (57% Br), 83 (99% Br), 83 (99% Br), 89 (×2, 50% Pb), 90 (52% Cs), 95 (37% Cs), 98 (51% Pb), 100 (×2, 99% Br), 104 (×2, 55% Br), 106 (×2, 97% Br), 120 (99% Br), 122 (100% Br). In a polar crystal these are the transverse frequencies.", "Each element's frequency in cm⁻¹, if one of its atoms moved in every primitive cell, all in step, with the other atoms held, as a root mean square over sites and directions: Cs 51, Pb 71 and Br 75. The root mean square of all the frequencies at Γ, with the three acoustic ones as zero, is 67 cm⁻¹."]}, "run_times": {"this_calculation": ["VASP, MS2 forces in one displaced cell for Γ phonons, 14 runs (22 atoms, 3×3×3 k-mesh): 7.3 to 20 min each on 16 vCPUs (AMD EPYC), summing to 2.8 h."]}}